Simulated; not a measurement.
{"material": "AlN with Y on 33.3% of the cation sites, as a (0001) film at +1% biaxial strain", "wanted": "its permittivity, stiffness and piezoelectric constants", "series": ["AlN with 16 X on cation sites, in a cell of 48 formula units, as a film at +1% strain: the element X changes", "AlN with n Y on cation sites, in a cell of 48 formula units, as a film at +1% strain: the number n changes", "AlN with 16 Y on cation sites, in a cell of 48 formula units, as a film: the strain changes"], "method": "Plane-wave PAW DFT in our DFT code, at 0 K, in a neutral periodic cell of 48 formula units, Al32Y16N48, with a smooth cutoff centred at 570 eV (510 in HSE06). Structures were searched with the learned potential PET-MAD, and relaxed on the forces of r²SCAN+rVV10. The cations are in one fixed quasi-random arrangement. The film is a bulk cell with no surfaces, whose plane is held at this strain from the same composition's stress-free wurtzite phase (positive is tensile). Its height is free. Values in r²SCAN, PBEsol and LDA are each relaxed again in that functional, on its own lattice. Gaps are between the last filled and the first empty level on four k-points that include Γ, after a search for lower electronic states, and HSE06's are on the r²SCAN+rVV10 structures. Optical permittivities and Born charges are by perturbation theory, on k-points that our DFT code refines. The ions' harmonic response, the stiffness and the Berry phases are by finite differences on the k-point (¼, ¼, ¼).", "definitions": "Permittivities are relative and at fixed strain, stiffnesses are at fixed field, and piezoelectric constants are the proper ones. All are those of one domain, with no part from moving walls, hopping defects or a change of phase. Axis 3 is c, from a cation to the anion that it bonds along c, and the tensors are averaged about it. d33f = e33/C33 and e31f = e31 − e33·C13/C33 are a clamped film's, kt² = e33²/(e33² + ε₀·ε33·C33), and the sound speed is the longitudinal one at open circuit. Stiffnesses are the slopes of the stress in the strained state, and C13 is that of σ3. The effective polar frequency is that at which one vibration with all the Born charges' strength would give the ions' part of the permittivity. The shifts are means along axis 3, for a field or a strain along it, and linearity is tested only there. Coordinations are Hoppe's effective ones.", "known_errors": ["Mean errors of r²SCAN+rVV10 against measurements at room temperature, with marks that were set beforehand: undoped wurtzites' stiffness, 5% on 15 values (mark 10%); undoped wurtzites' piezoelectric constants, 17% on 6 values (mark 20%); undoped wurtzites' static permittivity, 8% on 5 values (mark 15%); AlScN's stiffness, 5% on 14 values (mark 10%) and 8% on 6 changes with doping (mark 50%); AlScN's piezoelectric constants e, 10% on 11 values (mark 20%) and 22% on 2 changes with doping (mark 50%); AlScN's piezoelectric constants d, 13% on 7 values (mark 30%); d33 in wurtzite alloys other than AlScN, 57% on 4 values (mark 30%), which misses; their gain in d33, 37% on 6 changes with doping (mark 50%); AlN alloys' coupling, 36% on 7 values (mark 30%) and 65% on 2 changes with doping (mark 50%), which misses; AlN alloys' sound speed, 6% on 5 values (mark 7%) and 20% on 3 changes with doping (mark 50%); AlN alloys' static permittivity, 19% on 8 values (mark 20%); wurtzites' optical permittivity, 12% on 11 values (mark 10%) and 37% on 5 changes with doping (mark 50%), which misses.", "For AlN and its alloys alone, the sizes were off by these amounts: static permittivity −35 to +15% (9 values); constants e −13 to +24% (14 values); constants d −22 to +28% (9 values); coupling −4 to +94% (7 values); stiffness −16 to +14% (19 values); optical permittivity −6 to −3% (3 values).", "Most alloys' measured values are films' or resonators', and laboratories differ by up to about half, so that error may not all be the method's. Strained films, GaN's piezoelectric constants and hosts other than AlN, GaN and ZnO weren't checked against measurements.", "Against denser k-meshes, in three alloys, the semilocal permittivities, stiffnesses and e33 moved by 0.2% at most, and the shears' e by under 2%.", "In 8 polar cells VASP, along our DFT code's patterns of shifts, differed on average by 12.6% in the ions' part of ε33, 1.2% in e33 and 0.3% in C33.", "In 12 nitride alloys, the standard deviation between two or three quasi-random arrangements was 0 to 8% in e33, 1 to 12% in d33f and 0 to 5% in ε33."], "phases": {"wurtzite": {"static_permittivity_33": {"r²SCAN+rVV10": 14.33, "r²SCAN": 14.45, "PBEsol": 15.24, "LDA": 14.83}, "static_permittivity_11": {"r²SCAN+rVV10": 10.52, "r²SCAN": 10.57, "PBEsol": 11.04, "LDA": 10.84}, "optical_permittivity_33": {"r²SCAN+rVV10": 5.26, "r²SCAN": 5.23, "PBEsol": 5.8, "LDA": 5.72}, "optical_permittivity_11": {"r²SCAN+rVV10": 5.19, "r²SCAN": 5.16, "PBEsol": 5.68, "LDA": 5.63}, "e33_C_per_m2": {"r²SCAN+rVV10": 2.25, "r²SCAN": 2.19, "PBEsol": 2.41, "LDA": 2.48}, "e31_C_per_m2": {"r²SCAN+rVV10": -0.75, "r²SCAN": -0.73, "PBEsol": -0.77, "LDA": -0.8}, "e15_C_per_m2": {"r²SCAN+rVV10": -0.35, "r²SCAN": -0.33, "PBEsol": -0.34, "LDA": -0.36}, "d33f_pm_per_V": {"r²SCAN+rVV10": 10.32, "r²SCAN": 10.11, "PBEsol": 12.19, "LDA": 11.92}, "e31f_C_per_m2": {"r²SCAN+rVV10": -1.96, "r²SCAN": -1.89, "PBEsol": -2.18, "LDA": -2.27}, "thickness_coupling_kt2_percent": {"r²SCAN+rVV10": 15.5, "r²SCAN": 14.8, "PBEsol": 17.9, "LDA": 18.4}, "C33_GPa": {"r²SCAN+rVV10": 218, "r²SCAN": 217, "PBEsol": 198, "LDA": 208}, "C11_GPa": {"r²SCAN+rVV10": 250, "r²SCAN": 249, "PBEsol": 239, "LDA": 250}, "C12_GPa": {"r²SCAN+rVV10": 128, "r²SCAN": 124, "PBEsol": 125, "LDA": 133}, "C13_GPa": {"r²SCAN+rVV10": 117, "r²SCAN": 115, "PBEsol": 116, "LDA": 123}, "C44_GPa": {"r²SCAN+rVV10": 83, "r²SCAN": 83, "PBEsol": 79, "LDA": 82}, "sound_speed_along_c_km_per_s": {"r²SCAN+rVV10": 7.98, "r²SCAN": 7.95, "PBEsol": 7.71, "LDA": 7.84}, "gap_eV": {"r²SCAN+rVV10": 3.07, "r²SCAN": 3.11, "PBEsol": 2.62, "LDA": 2.59, "HSE06": 3.84}, "lattice_constants_A": {"r²SCAN+rVV10": [3.379, 5.114], "r²SCAN": [3.384, 5.127], "PBEsol": [3.384, 5.092], "LDA": [3.358, 5.048]}, "what_explains_them_in_r²SCAN+rVV10": {"c_over_a": 1.513, "mean_u": 0.3981, "least_and_most_buckling_of_a_column_A": [0.2, 0.7], "volume_per_cation_site_A3": 25.28, "density_g_per_cm3": 4.048, "by_element": {"Al": {"coordination": 3.9, "bond_A": 1.929, "bader_charge_e": 2.48, "born_charge_11_33_e": [2.63, 2.73], "shift_against_N_pm_per_MV_per_cm": 0.34, "shift_against_N_pm_per_percent_of_strain": 1.03}, "Y": {"coordination": 4.1, "bond_A": 2.239, "bader_charge_e": 1.96, "born_charge_11_33_e": [3.17, 3.38], "shift_against_N_pm_per_MV_per_cm": 0.56, "shift_against_N_pm_per_percent_of_strain": 2.16}, "N": {"coordination": 3.4, "bond_A": 1.976, "bader_charge_e": -2.31, "born_charge_11_33_e": [-2.81, -2.94]}}, "mean_stress_in_the_plane_GPa": 2.5, "effective_polar_frequency_11_33_per_cm": [531, 427], "ions'_part_of_the_permittivity_33": {"linear": 9.07, "between fields of ±1 MV/cm": 9.06}, "with_the_ions_clamped": {"e33_C_per_m2": -0.46, "C33_GPa": 345}, "ions'_part_of_e33_C_per_m2": {"linear": 2.71, "between strains of ±0.5%": 2.71}}}}, "changes": {"from": "AlN with Y on 33.3% of the cation sites, as a (0001) film at 0% biaxial strain", "the wurtzite phase's static permittivity along c": {"r²SCAN+rVV10": 0.54, "r²SCAN": 0.56, "PBEsol": 0.66, "LDA": 0.61, "methods_agree_on_the_sign": "yes"}, "the wurtzite phase's e33, in C/m²": {"r²SCAN+rVV10": 0.15, "r²SCAN": 0.15, "PBEsol": 0.18, "LDA": 0.17, "methods_agree_on_the_sign": "yes"}, "the wurtzite phase's d33 with its plane clamped, in pm/V": {"r²SCAN+rVV10": 1.07, "r²SCAN": 1.1, "PBEsol": 1.44, "LDA": 1.3, "methods_agree_on_the_sign": "yes"}, "the wurtzite phase's thickness coupling kt², in %": {"r²SCAN+rVV10": 1.8, "r²SCAN": 1.8, "PBEsol": 2.2, "LDA": 2.1, "methods_agree_on_the_sign": "yes"}, "the wurtzite phase's C33, in GPa": {"r²SCAN+rVV10": -9, "r²SCAN": -10, "PBEsol": -10, "LDA": -10, "methods_agree_on_the_sign": "yes"}}, "r²SCAN+rVV10_structure_of_the_wurtzite_phase": {"cell_A": [[10.138, 0.0, 0.0], [0.0, 11.706, 0.0], [0.0, 0.0, 10.227]], "fractional_positions": {"Al": "0.9993 0.0171 0.9989; 0.1667 0.2406 0.0010; 0.9960 0.1562 0.2499; 0.9921 0.0131 0.5051; 0.1423 0.2569 0.5027; 0.9916 0.1724 0.7524; 0.1590 0.4113 0.7522; 0.9884 0.6757 0.2653; 0.1509 0.9300 0.2621; 0.9847 0.4942 0.5161; 0.9896 0.6717 0.7435; 0.1550 0.9234 0.7534; 0.3304 0.1684 0.2687; 0.5106 0.4046 0.2662; 0.5173 0.2470 0.4916; 0.3411 0.4943 0.0106; 0.5049 0.7435 0.9969; 0.5207 0.9200 0.2641; 0.5218 0.7501 0.5096; 0.5127 0.9066 0.7442; 0.8307 0.2440 0.9932; 0.6758 0.1560 0.2661; 0.6811 0.9956 0.5055; 0.8328 0.2477 0.5092; 0.6768 0.1620 0.7411; 0.8281 0.4106 0.7470; 0.6536 0.4955 0.9960; 0.8420 0.9225 0.2649; 0.6822 0.5020 0.5110; 0.8273 0.7503 0.5120; 0.6754 0.6670 0.7492; 0.8437 0.9262 0.7422", "Y": "0.1549 0.4080 0.2311; 0.9898 0.4945 0.9725; 0.1496 0.7593 0.0038; 0.1508 0.7595 0.4910; 0.3382 0.9946 0.0046; 0.5058 0.2568 0.0124; 0.3430 0.9976 0.4830; 0.3258 0.1645 0.7292; 0.5089 0.4142 0.7342; 0.3426 0.6765 0.2381; 0.3287 0.4899 0.4820; 0.3349 0.6726 0.7479; 0.6739 0.0009 0.9947; 0.8297 0.4070 0.2500; 0.8244 0.7617 0.9867; 0.6745 0.6661 0.2471", "N": "0.9962 0.0026 0.1914; 0.1643 0.2189 0.1898; 0.9888 0.1699 0.4403; 0.1282 0.4108 0.4476; 0.0010 0.0131 0.6905; 0.1347 0.2604 0.6888; 0.9992 0.1770 0.9414; 0.1863 0.4032 0.9583; 0.9876 0.5300 0.1880; 0.1464 0.7668 0.2341; 0.9698 0.6521 0.4546; 0.1410 0.9423 0.4416; 0.9949 0.4982 0.7121; 0.1421 0.7636 0.7137; 0.9896 0.6692 0.9221; 0.1471 0.9385 0.9379; 0.3421 0.0011 0.2376; 0.5056 0.2392 0.2351; 0.3250 0.1957 0.4580; 0.5325 0.4094 0.4553; 0.3353 0.9710 0.7067; 0.5235 0.2320 0.6774; 0.3242 0.1728 0.9456; 0.4936 0.4322 0.9465; 0.3534 0.4813 0.2131; 0.5142 0.7790 0.1781; 0.3555 0.6826 0.4648; 0.5370 0.9037 0.4470; 0.3089 0.4886 0.6965; 0.5294 0.7522 0.6913; 0.3409 0.6575 0.9828; 0.5087 0.8901 0.9254; 0.6766 0.0006 0.2174; 0.8327 0.2234 0.1828; 0.6786 0.1595 0.4512; 0.8308 0.4101 0.4697; 0.6750 0.9983 0.6955; 0.8331 0.2482 0.6943; 0.6797 0.1741 0.9245; 0.8011 0.4011 0.9388; 0.6468 0.4833 0.1822; 0.8513 0.7706 0.2060; 0.6739 0.6627 0.4627; 0.8416 0.9170 0.4556; 0.6928 0.5129 0.6933; 0.8323 0.7580 0.7018; 0.6497 0.6513 0.9404; 0.8592 0.9382 0.9242"}}, "run_times": ["one phase's search with PET-MAD, and its r²SCAN+rVV10 relaxations in our DFT code (96 atoms): 172 s on 4 vCPUs (AMD EPYC).", "one phase's search with PET-MAD, and its r²SCAN+rVV10 relaxations in our DFT code (96 atoms): 146 s on 8 vCPUs (AMD EPYC).", "one phase's r²SCAN+rVV10 relaxations in our DFT code as a clamped film, with starts and steps from PET-MAD (96 atoms): 182 s on 8 vCPUs (Intel Xeon).", "r²SCAN+rVV10 relaxations and responses to fields and strains, for 1 phase, in our DFT code (96 atoms): 1,326 s on 16 vCPUs (AMD EPYC 9755).", "the phases relaxed again in r²SCAN, in our DFT code, with steps from PET-MAD (96 atoms): 71 s on 8 vCPUs (AMD EPYC).", "r²SCAN relaxations and responses to fields and strains, for 1 phase, in our DFT code (96 atoms): 894 s on 16 vCPUs (AMD EPYC 9755).", "the phases relaxed again in PBEsol, in our DFT code, with steps from PET-MAD (96 atoms): 82 s on 8 vCPUs (AMD EPYC).", "PBEsol relaxations and responses to fields and strains, for 1 phase, in our DFT code (96 atoms): 1,127 s on 16 vCPUs (Intel Xeon).", "the phases relaxed again in LDA, in our DFT code, with steps from PET-MAD (96 atoms): 70 s on 8 vCPUs (AMD EPYC).", "LDA relaxations and responses to fields and strains, for 1 phase, in our DFT code (96 atoms): 339 s on 16 vCPUs (Intel Xeon).", "HSE06 single points in our DFT code, with a search for lower electronic states (96 atoms): 136 s on 16 vCPUs (AMD EPYC)."]}